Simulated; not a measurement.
{"material": "amorphous SiO₂/largely crystalline HfO₂ with an oxide layer of 50% In and 50% Na", "family": "dipole layers between amorphous silica and largely crystalline hafnia", "design": {"dopant": "Na", "codopant": "In", "share": 50}, "added_cations_1e14_per_cm2": {"In": 3.63, "Na": 3.63}, "method": "Learned potentials made this structure. NEP89 quenched the two films, and PET-MAD relaxed them, and then, with every mass set to 25 u, melted the middle of the stack at 5000 K, held it at 3200 K for 4.5 ps, cooled it to 1400 K in 9 ps and then to 100 K, and relaxed it. r²SCAN at 500 eV (PAW, Γ point, dipole correction) then relaxed it for up to 12 steps, towards 0.12 eV/Å. Atoms tagged 0 stayed where the potentials put them, and those tagged 2 moved as one body. The undoped stacks' and crystalline oxides' values were calculated beforehand in the DFT code, with the same PAW files. A threshold shift is the vacuum step of a blank, which is the same stack with a layer of HfO₂, less this stack's.", "check_against_measurements": "This method missed its check: for six elements, differences between mean shifts were 0.32 V off, where 0.25 was allowed and predicting no change gives 0.44. That supports a large change's direction, and not its size. The other quantities are unchecked. No measured shift was compared for In. No measured shift was compared for Na.", "limits": "There is no silicon channel, gate metal or fixed charge, and the layer was put at the interface by hand. The potentials have no explicit long-range electrostatics. PET-MAD's energies favour large dipoles more than r²SCAN's do, so it probably exaggerates differences between layers. The slab's free faces can set its gap. The melt's height is fixed by an assumed volume for each oxide, which the added thickness mostly repeats.", "note": "This is one small glass. Its step scatters from glass to glass by 0.6 to 1.2 V, depending on the layer, so only the mean of many is a prediction. A state's shares are as the DFT code divides it among the atoms, and another division would give other shares.", "zero_of_the_shifts": "The blank only adds HfO₂ to HfO₂, which should shift nothing, yet its vacuum step lies 0.26 ± 0.05 V from that of the stack with no layer, for an unknown cause. So the zero of these shifts is unsure by about that much, and those from the blank were mostly more negative than the measured ones.", "threshold_shift_of_all_cells_V": {"mean": -0.918, "standard_error": 0.085, "cells": 128, "mean_from_the_stack_with_no_layer": -0.653}, "r2SCAN": {"vacuum_step_hafnia_less_silica_eV": 0.131, "slab_gap_eV": 3.046, "highest_filled_state_shares": {"O": 0.95, "Si": 0.0, "Hf": 0.05, "In": 0.0, "Na": 0.0}, "lowest_empty_state_shares": {"O": 0.55, "Si": 0.08, "Hf": 0.04, "In": 0.31, "Na": 0.02}, "threshold_shift_V": -0.678, "largest_force_left_eV_per_angstrom": 0.096, "dopants": {"In": {"effective_coordination_number": 5.24, "oxygen_bond_angstrom": 2.15, "share_of_its_oxygens_on_Si": 0.56, "share_of_its_oxygens_on_Hf": 0.61}, "Na": {"effective_coordination_number": 4.21, "oxygen_bond_angstrom": 2.385, "share_of_its_oxygens_on_Si": 0.5, "share_of_its_oxygens_on_Hf": 0.67}}, "Si_O_Si_bridges": 40, "oxygens_on_one_Si": 16, "O_O_bonds": 0}, "structure_from_the_learned_potentials": {"cell_angstrom": [10.5, 10.5, 28.0], "elements": "O O Si Si O O O O O Si O O O Si Si Si O O Si O Si O O Si O Si O Si O O O O O O O Si Si O Si O Si Si Si O O O Si Si O Si O O O O Si O O Si O O O O O O Si O O O O O Si O Hf O O O O Hf Hf Hf O O O O O Hf O Hf O Hf O O O O Hf Hf O O Hf O O O Hf Hf Hf O O O O Hf O O Hf O O Hf Hf O O O O O O O O Hf O Hf O O O O Hf O O O Hf Hf O Hf O O Hf O In O In O Na Na O In O In Na Na O O O O", "tags": "0101110001010011111010110011101101100000001000010100000110111011010100112212122211112121211122221212111212221122211211221221111211121221222112121111111111111111", "positions_angstrom": [[4.548, 9.423, 6.051], [9.871, 3.431, 9.12], [1.286, 8.733, 8.66], [0.679, 2.539, 9.53], [5.212, 0.565, 12.162], [3.772, 2.071, 10.775], [8.358, 1.677, 8.221], [8.595, 7.397, 7.515], [8.01, 4.345, 7.326], [4.648, 6.015, 9.979], [7.079, 8.586, 5.562], [0.603, 1.44, 10.735], [4.397, 6.359, 8.438], [4.321, 5.8, 6.942], [7.166, 4.225, 13.377], [3.715, 1.188, 12.144], [8.459, 8.143, 9.865], [5.692, 3.684, 12.95], [9.279, 5.005, 11.358], [0.946, 1.65, 8.203], [9.351, 7.127, 8.969], [2.76, 8.645, 7.973], [6.242, 1.198, 9.663], [6.433, 0.313, 11.081], [8.089, 6.135, 5.335], [7.242, 4.876, 5.982], [7.861, 7.829, 12.332], [3.542, 3.017, 9.493], [6.306, 9.261, 10.695], [6.336, 0.711, 5.079], [7.776, 4.575, 11.86], [3.393, 6.579, 10.843], [6.229, 2.314, 7.119], [6.09, 6.652, 10.474], [2.177, 4.896, 12.518], [0.662, 1.818, 6.592], [0.393, 9.435, 5.985], [3.767, 2.085, 8.053], [6.037, 2.273, 5.521], [2.039, 2.406, 6.017], [8.977, 3.139, 7.79], [6.831, 1.205, 8.119], [1.101, 10.481, 11.279], [0.237, 0.528, 5.686], [6.647, 10.227, 7.498], [4.456, 2.57, 5.38], [3.451, 2.866, 6.636], [7.178, 7.898, 10.887], [1.895, 8.942, 5.544], [2.73, 6.478, 12.352], [9.952, 2.892, 6.508], [6.951, 3.549, 5.01], [3.434, 4.455, 6.918], [9.718, 8.455, 5.392], [8.378, 7.651, 5.927], [4.562, 4.306, 9.861], [1.998, 3.506, 9.602], [3.227, 8.516, 6.399], [10.42, 9.976, 12.288], [10.172, 3.685, 11.685], [2.526, 0.111, 12.031], [3.613, 6.975, 6.071], [9.105, 6.306, 17.906], [7.737, 0.881, 11.802], [6.135, 9.835, 6.001], [9.196, 5.759, 9.906], [0.512, 7.299, 8.837], [9.952, 5.912, 12.552], [0.296, 9.447, 7.599], [5.799, 5.492, 6.376], [9.162, 9.288, 15.879], [1.334, 9.459, 10.069], [1.487, 0.193, 21.461], [5.322, 8.947, 20.982], [2.117, 3.888, 14.897], [0.118, 0.197, 22.934], [9.386, 7.87, 14.974], [9.324, 1.942, 22.561], [1.486, 7.193, 21.46], [9.324, 8.941, 22.564], [9.854, 4.735, 15.165], [7.582, 1.704, 16.894], [9.42, 3.215, 18.32], [10.484, 9.219, 16.858], [5.367, 7.196, 22.94], [6.369, 5.318, 18.347], [8.179, 0.192, 22.989], [3.039, 4.661, 16.813], [2.599, 1.943, 21.177], [0.126, 5.526, 18.817], [8.05, 3.003, 14.09], [7.482, 4.423, 16.802], [0.119, 7.196, 22.934], [8.178, 3.693, 22.988], [4.071, 8.941, 22.565], [6.735, 7.193, 21.466], [4.547, 4.6, 15.392], [0.072, 5.449, 20.976], [1.807, 1.814, 15.428], [7.847, 1.943, 21.177], [5.083, 8.749, 14.777], [1.289, 5.397, 17.265], [8.807, 3.082, 16.174], [1.486, 3.693, 21.46], [6.474, 8.827, 18.264], [8.178, 7.192, 22.99], [5.367, 0.195, 22.938], [7.848, 5.444, 21.177], [4.073, 6.212, 13.277], [7.851, 1.791, 18.816], [7.849, 8.942, 21.178], [5.367, 3.695, 22.94], [4.071, 5.442, 22.566], [3.24, 6.985, 16.1], [1.316, 3.722, 19.374], [4.072, 1.942, 22.567], [0.458, 4.236, 13.551], [6.642, 7.134, 19.327], [0.072, 8.947, 20.977], [5.321, 5.448, 20.982], [7.874, 9.138, 16.859], [0.118, 3.694, 22.932], [2.926, 3.694, 22.988], [6.391, 6.841, 16.796], [4.485, 4.814, 18.151], [0.603, 2.038, 18.56], [4.706, 9.295, 17.655], [6.736, 0.192, 21.466], [6.802, 0.103, 19.277], [6.806, 3.54, 19.318], [7.071, 5.596, 14.248], [2.927, 0.192, 22.988], [3.669, 8.936, 16.054], [0.072, 1.948, 20.975], [2.6, 8.943, 21.174], [1.512, 0.179, 19.204], [9.323, 5.443, 22.562], [6.735, 3.693, 21.466], [5.32, 1.948, 20.982], [3.842, 4.109, 13.645], [1.627, 7.533, 12.811], [2.926, 7.193, 22.987], [0.157, 9.304, 18.869], [2.599, 5.443, 21.175], [8.339, 6.21, 15.939], [2.496, 10.484, 15.567], [5.281, 6.646, 15.007], [2.564, 2.623, 17.186], [6.521, 10.418, 14.474], [4.101, 2.606, 19.185], [8.907, 10.445, 14.78], [9.258, 1.186, 13.113], [3.411, 2.071, 13.471], [9.912, 7.974, 12.864], [0.916, 7.144, 15.978], [6.378, 3.238, 10.779], [0.132, 1.893, 16.53], [0.926, 7.366, 19.253], [9.517, 0.542, 18.892], [0.39, 2.21, 13.868]]}, "structure_after_r2SCAN": {"cell_angstrom": [10.5, 10.5, 28.0], "elements": "O O Si Si O O O O O Si O O O Si Si Si O O Si O Si O O Si O Si O Si O O O O O O O Si Si O Si O Si Si Si O O O Si Si O Si O O O O Si O O Si O O O O O O Si O O O O O Si O Hf O O O O Hf Hf Hf O O O O O Hf O Hf O Hf O O O O Hf Hf O O Hf O O O Hf Hf Hf O O O O Hf O O Hf O O Hf Hf O O O O O O O O Hf O Hf O O O O Hf O O O Hf Hf O Hf O O Hf O In O In O Na Na O In O In Na Na O O O O", "tags": "0101110001010011111010110011101101100000001000010100000110111011010100112212122211112121211122221212111212221122211211221221111211121221222112121111111111111111", "positions_angstrom": [[4.548, 9.423, 6.051], [9.873, 3.419, 9.089], [1.286, 8.733, 8.66], [0.688, 2.566, 9.574], [5.304, 0.557, 12.095], [3.798, 2.067, 10.74], [8.358, 1.677, 8.221], [8.595, 7.397, 7.515], [8.01, 4.345, 7.326], [4.69, 6.038, 9.965], [7.079, 8.586, 5.562], [0.669, 1.38, 10.701], [4.397, 6.359, 8.438], [4.321, 5.8, 6.942], [7.367, 4.182, 13.196], [3.819, 1.166, 12.091], [8.54, 8.122, 9.892], [5.888, 3.656, 12.762], [9.464, 4.949, 11.132], [0.946, 1.65, 8.203], [9.369, 7.125, 8.933], [2.76, 8.645, 7.973], [6.234, 1.198, 9.637], [6.517, 0.299, 11.036], [8.089, 6.135, 5.335], [7.242, 4.876, 5.982], [7.88, 7.788, 12.314], [3.557, 3.03, 9.484], [6.374, 9.25, 10.625], [6.336, 0.711, 5.079], [8.015, 4.436, 11.681], [3.457, 6.723, 10.762], [6.229, 2.314, 7.119], [6.156, 6.63, 10.431], [2.398, 4.914, 12.312], [0.662, 1.818, 6.592], [0.393, 9.435, 5.985], [3.767, 2.085, 8.053], [6.037, 2.273, 5.521], [2.039, 2.406, 6.017], [8.977, 3.139, 7.79], [6.831, 1.205, 8.119], [1.194, 10.452, 11.266], [0.237, 0.528, 5.686], [6.647, 10.227, 7.498], [4.456, 2.57, 5.38], [3.451, 2.866, 6.636], [7.217, 7.885, 10.87], [1.895, 8.942, 5.544], [2.871, 6.518, 12.282], [9.952, 2.892, 6.508], [6.951, 3.549, 5.01], [3.434, 4.455, 6.918], [9.718, 8.455, 5.392], [8.378, 7.651, 5.927], [4.574, 4.327, 9.87], [2.023, 3.521, 9.55], [3.227, 8.516, 6.399], [10.515, 9.923, 12.247], [10.499, 3.71, 11.37], [2.618, 0.096, 12.015], [3.613, 6.975, 6.071], [9.399, 6.404, 17.67], [7.874, 0.876, 11.636], [6.135, 9.835, 6.001], [9.198, 5.708, 9.717], [0.512, 7.299, 8.837], [10.114, 5.907, 12.286], [0.296, 9.447, 7.599], [5.799, 5.492, 6.376], [9.398, 9.318, 15.717], [1.418, 9.413, 10.075], [1.872, 0.309, 21.155], [5.707, 9.063, 20.675], [2.313, 3.958, 14.674], [0.503, 0.313, 22.627], [9.545, 7.907, 14.806], [9.709, 2.059, 22.255], [1.871, 7.309, 21.153], [9.709, 9.057, 22.257], [10.069, 4.784, 14.896], [7.857, 1.777, 16.654], [9.738, 3.291, 18.047], [10.775, 9.26, 16.592], [5.752, 7.312, 22.634], [6.608, 5.396, 18.128], [8.564, 0.309, 22.683], [3.288, 4.731, 16.603], [2.984, 2.059, 20.871], [0.46, 5.672, 18.526], [8.257, 2.974, 13.913], [7.757, 4.475, 16.598], [0.504, 7.312, 22.628], [8.563, 3.81, 22.682], [4.456, 9.058, 22.258], [7.12, 7.309, 21.16], [4.779, 4.631, 15.183], [0.456, 5.565, 20.67], [2.075, 1.843, 15.186], [8.232, 2.059, 20.871], [5.356, 8.838, 14.582], [1.524, 5.502, 16.912], [9.108, 3.159, 15.964], [1.871, 3.809, 21.154], [6.718, 8.951, 18.138], [8.563, 7.308, 22.684], [5.752, 0.311, 22.632], [8.232, 5.56, 20.87], [4.267, 6.245, 13.121], [8.207, 1.895, 18.576], [8.234, 9.058, 20.871], [5.752, 3.811, 22.634], [4.456, 5.559, 22.26], [3.542, 7.023, 15.907], [1.673, 3.853, 19.049], [4.457, 2.058, 22.26], [0.69, 4.24, 13.332], [6.96, 7.216, 19.06], [0.457, 9.064, 20.671], [5.706, 5.564, 20.676], [8.13, 9.213, 16.73], [0.503, 3.81, 22.626], [3.311, 3.81, 22.682], [6.627, 6.884, 16.561], [4.735, 4.853, 17.94], [0.957, 2.144, 18.291], [5.01, 9.463, 17.396], [7.121, 0.308, 21.16], [7.112, 0.242, 19.014], [7.147, 3.639, 19.043], [7.29, 5.564, 14.033], [3.312, 0.309, 22.682], [3.936, 8.982, 15.848], [0.456, 2.064, 20.669], [2.985, 9.06, 20.867], [1.876, 0.288, 18.886], [9.708, 5.559, 22.256], [7.12, 3.81, 21.16], [5.705, 2.064, 20.676], [4.059, 4.142, 13.464], [1.742, 7.47, 12.885], [3.311, 7.309, 22.681], [0.512, 9.413, 18.59], [2.984, 5.56, 20.869], [8.565, 6.246, 15.744], [2.756, 10.516, 15.341], [5.548, 6.719, 14.772], [2.847, 2.649, 16.918], [6.825, 10.702, 15.159], [4.486, 2.552, 18.824], [9.1, 10.499, 14.67], [9.365, 1.176, 12.997], [3.562, 2.088, 13.399], [9.948, 7.932, 12.721], [1.231, 7.197, 15.488], [6.491, 3.273, 10.596], [0.404, 1.949, 16.281], [1.307, 7.478, 18.946], [9.855, 0.625, 18.637], [0.574, 2.235, 13.63]]}, "run_times": ["melt and quench of 2 cells with the learned potential PET-MAD, 64 runs (160 atoms): 1,886 to 6,805 s each on 4 vCPUs (AMD EPYC, Intel Xeon).", "r²SCAN relaxation, 128 runs (160 atoms): 115 to 591 s each on 16 vCPUs (AMD EPYC, Intel Xeon).", "HSE06 single point, 4 runs (160 atoms): 429 to 851 s each on 16 vCPUs (AMD EPYC, Intel Xeon)."]}